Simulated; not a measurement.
{"formula": "Sc6Mg2O", "space_group": "Fm-3m", "property": "electric field gradients and quadrupole couplings", "method": {"name": "r²SCAN", "program": "dft", "known_error": "In our tests on 74 crystals, none a known magnet or with a U, 83 quadrupole couplings lay typically 10% from the measured ones, but small ones can be far off, and in four salts with nearly degenerate d orbitals Fe's Mössbauer splittings were mostly 1.6 to 3 times too large."}, "notes": ["The gradients are for atoms at rest. Vzz is the tensor's principal value of largest size. A coupling is the size of eQVzz/h, for the isotope's tabulated quadrupole moment Q (Stone, IAEA, INDC(NDS)-0833, 2021).", "The gradients are those of the magnetic state, whose order, uneven filling of the orbitals or slight distortion can give a site a gradient or an asymmetry that the structure's symmetry forbids. Where it makes a site's atoms differ, the largest is given. An NQR line leaves out the hyperfine field of that order, which would split it."], "caution": "The crystal's structure or ground state is in some doubt; see the notes after the results.", "structure": {"cell": {"a": 9.096}, "sites": [["Sc", "24e", 0.245, 0, 0], ["Mg", "8c", 0.25, 0.25, 0.25], ["O", "4a", 0, 0, 0]], "relaxed_in": "r²SCAN", "starting_structure": "a calculated one from the Alexandria database"}, "values": {"sites": {"Sc": {"Vzz_1e21_V_per_m2": -0.95, "asymmetry": 0.0, "Vzz_axis": "along ⟨100⟩ (towards a neighbouring O)", "isotope": "45Sc", "quadrupole_coupling_size_MHz": 5.06, "highest_NQR_line_MHz": 1.08}, "Mg": {"Vzz_1e21_V_per_m2": 0.0}, "O": {"Vzz_1e21_V_per_m2": 0.0}}}, "ground_state": {"method": "r²SCAN", "program": "dft", "energy_above_hull_meV_per_atom": 52, "magnetic_order": "ferromagnetic", "kind_of_order_is_decided_in_this_method": false}, "notes_on_the_results": {"notes": ["Among the atoms of Sc, Vzz lies along 3 different directions.", "The remaining notes are on the crystal's structure and ground state.", "The magnetic order is undecided, since the lowest states are too close to rank with confidence. DFT often gives a metal weak moments that the real one lacks, so this one's may not be real."]}, "run_times": {"this_property": ["r²SCAN single point with electric field gradients (9 atoms, 13×13×13 k-mesh, spin-polarised): 16 s on 16 vCPUs (AMD EPYC).", "r²SCAN single point with electric field gradients (9 atoms, 1,024 k-points, spin-polarised): 21 s on 4 vCPUs (AMD EPYC).", "Together these used 5.7 vCPU-minutes."]}}